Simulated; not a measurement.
{"formula": "Cs2Hg3CdF12", "space_group": "R-3m", "property": "electric field gradients and quadrupole couplings", "method": {"name": "r²SCAN", "program": "dft", "known_error": "These runs use the DFT code's usual PAW data, as the ground state did."}, "notes": ["The gradients are for atoms at rest. Vzz is the tensor's principal value of largest size. A coupling is the size of eQVzz/h, for the isotope's tabulated quadrupole moment Q (Stone, IAEA, INDC(NDS)-0833, 2021). A site's number counts its element's sites in the structure's order.", "Spin–orbit coupling is left out, which can move the gradients at and beside Hg. In our tests it moved some heavy elements' by next to nothing, and Bi's in Bi₂Se₃ by over half.", "We haven't compared a gradient at Hg with measurement, so the known error doesn't cover it.", "The gradients are those of the magnetic state, whose order, uneven filling of the orbitals or slight distortion can give a site a gradient or an asymmetry that the structure's symmetry forbids. Where it makes a site's atoms differ, the largest is given. An NQR line leaves out the hyperfine field of that order, which would split it.", "The remaining notes are on the crystal's structure and ground state.", "Without a U, r²SCAN can turn an insulating oxide or halide with moments into a metal.", "r²SCAN can give a metal moments that are too large, or that the real one lacks, and can choose the wrong order."], "caution": "Some of these results are doubtful; see the notes after them.", "values": {"sites": {"Cs": {"Vzz_1e21_V_per_m2": -1.01, "asymmetry": 0.0, "isotope": "133Cs", "quadrupole_coupling_size_MHz": 0.084, "highest_NQR_line_MHz": 0.018}, "Hg": {"Vzz_1e21_V_per_m2": -6.95, "asymmetry": 0.31, "Vzz_axis": "at 36° to its shortest bond (to F)", "isotope": "201Hg", "quadrupole_coupling_size_MHz": 65.0, "highest_NQR_line_MHz": 33.0}, "Cd": {"Vzz_1e21_V_per_m2": 3.92, "asymmetry": 0.0}, "F1": {"Vzz_1e21_V_per_m2": 15.8, "asymmetry": 0.24}, "F2": {"Vzz_1e21_V_per_m2": 13.7, "asymmetry": 0.33}}}, "structure": {"cell": {"a": 8.209, "c": 19.265}, "sites": [["Cs", "6c", 0, 0, 0.3438], ["Hg", "9d", 0.5, 0, 0.5], ["Cd", "3a", 0, 0, 0], ["F", "18h", 0.1258, 0.8742, 0.1983], ["F", "18h", 0.1331, 0.8669, 0.9424]], "relaxed_in": "r²SCAN", "starting_structure": "a calculated one from the Alexandria database"}, "ground_state": {"method": "r²SCAN", "program": "dft", "energy_above_hull_meV_per_atom": 59, "magnetic_order": "antiferromagnetic", "kind_of_order_is_decided_in_this_method": false}, "notes_on_the_results": {"notes": ["At Cs, Cd, F1 and F2, a coarser mesh of k-points may change the gradient by up to a quarter, or by 0.04 × 10²¹ V/m² where it is small.", "The remaining notes are on the crystal's structure and ground state.", "The magnetic order is undecided, since the lowest states are too close to rank with confidence.", "The ground state's Fermi level lies about 0.5 eV below a gap of about 2.4 eV, with 4 holes between them for every 36 atoms."]}, "run_times": {"this_property": ["r²SCAN single point with electric field gradients (36 atoms, 196 k-points, spin-polarised): 56 s on 16 vCPUs (Intel Xeon).", "r²SCAN single point with electric field gradients on a coarser k-mesh as a check (36 atoms, 108 k-points, spin-polarised): 17 s on 16 vCPUs (Intel Xeon).", "Together these used 19 vCPU-minutes."]}}